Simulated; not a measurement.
{"formula": "Ta2Ni3S8", "space_group": "Pbam", "property": "band gap", "method": {"name": "HSE06, without phonons or spin–orbit coupling, but for the values that name the coupling", "program": "dft", "known_error": "In our tests on eight compounds of Cr, Fe, Co or Ni without moments, HSE06's gap was always wider than the measured one, by 0.5 to 2.3 eV, about as much as it lay above plain r²SCAN's."}, "notes": ["HSE06's band edges were sought on its k-mesh, at points where the ground state's bands lie at or near their edges, and where its own levels pointed to a narrower gap. So a place that symmetry doesn't fix is usually taken from those bands, and is only rough.", "The change that spin–orbit coupling makes to the gap is from HSE06 made self-consistent with it.", "Coordinates of k are in the reciprocal axes of the conventional cell."], "values": {"band_gap_eV": 1.09, "gap_type": "indirect", "valence_top_at": "near k = (0.45, 0, 0.07)", "conduction_bottom_at": "zone-boundary point k = (0, 0, 0.5)", "least_direct_gap_eV": 1.25, "least_direct_gap_at": "Γ", "band_gap_with_spin_orbit_eV": 1.09, "least_direct_gap_with_spin_orbit_eV": 1.25}, "structure": {"cell": {"a": 10.36, "b": 14.264, "c": 3.327}, "sites": [["Ni", "2a", 0, 0, 0], ["Ni", "4g", 0.1484, 0.2681, 0], ["Ta", "4h", 0.1888, 0.8742, 0.5], ["S", "4g", 0.015, 0.8455, 0], ["S", "4g", 0.2122, -0.0002, 0], ["S", "4h", 0.0788, 0.3604, 0.5], ["S", "4h", 0.2321, 0.7086, 0.5]], "relaxed_in": "r²SCAN", "starting_structure": "a measured one from the Crystallography Open Database"}, "ground_state": {"method": "r²SCAN", "program": "dft", "energy_above_hull_meV_per_atom": 0, "band_gap_eV": 0.71, "band_gap_with_spin_orbit_eV": 0.7, "magnetic_order": "none"}, "run_times": {"this_property": ["HSE06 single point with band energies (26 atoms, 32 k-points, bands at 6 k-points): 50 s on 32 vCPUs (AMD EPYC).", "HSE06 single point with band energies (26 atoms, 10 k-points, bands at 3 k-points): 44 s on 16 vCPUs (AMD EPYC).", "HSE06 single point (26 atoms, 32 k-points): 2.7 min on 32 vCPUs (AMD EPYC).", "HSE06+SOC single point with band energies (26 atoms, 10 k-points, bands at 3 k-points): 2.9 min on 32 vCPUs (AMD EPYC).", "Together these used 3.7 vCPU-hours."]}}